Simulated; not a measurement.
{"formula": "SrCuNb2O6F", "space_group": "I-4m2", "property": "band gap under pressure", "method": {"name": "r²SCAN, from cells of slightly less and more volume with the shape and atoms relaxed, at 0 K", "program": "dft", "known_error": "In our tests of r²SCAN on nine mostly stiff crystals without moments, the gap's dE/d ln V was on average 1.0 eV from the measured one and its dE/dP 7 meV per GPa, though a soft crystal's error per GPa can be many times that."}, "notes": ["The remaining notes are on the crystal's structure and ground state.", "r²SCAN binds monovalent Cu in oxides too weakly against divalent Cu and the metal, by about 0.1 eV for each Cu atom in our test against measurement. So it makes Cu₂O unstable against CuO and Cu, though the real one is stable.", "r²SCAN puts Cu's and Ag's filled d levels too high, so such a compound's gap is typically 0.8 to 1.5 eV too narrow, and can close."], "caution": "Some of these results are doubtful; see the notes after them.", "structure": {"cell": {"a": 3.817, "c": 19.97}, "sites": [["Sr", "2a", 0, 0, 0], ["Cu", "2c", 0, 0.5, 0.25], ["Nb", "4e", 0, 0, 0.3779], ["O", "4e", 0, 0, 0.2879], ["O", "4f", 0, 0.5, 0.0934], ["O", "4f", 0, 0.5, 0.5965], ["F", "2b", 0, 0, 0.5]], "relaxed_in": "r²SCAN", "starting_structure": "a calculated one from the Materials Project"}, "values": {"gap_slope_with_pressure_meV_per_GPa": -3.4, "gap_slope_with_log_volume_eV": 0.3, "least_direct_gap_slope_with_log_volume_eV": null, "hydrostatic_bulk_modulus_GPa": 89.3}, "ground_state": {"method": "r²SCAN", "program": "dft", "energy_above_hull_meV_per_atom": 60, "band_gap_eV": 0.2, "magnetic_order": "none"}, "notes_on_the_results": {"notes": ["With 1% less and more volume (steps of 0.01 in ln V), and the shape and atoms relaxed, the pressure changes by +0.91 and −0.87 GPa, which is a bulk modulus of 89.3 GPa. Each 1% of volume changes a by 0.12% and c by 0.76%.", "The r²SCAN gap changes by −2 meV when squeezed and by +4 meV when stretched, so dE/d ln V is 0.30 eV and dE/dP is −3.4 meV per GPa.", "The least direct gap changes by +20 meV when squeezed and by −15 meV when stretched. Those make no single slope. The squeezed side alone gives a dE/d ln V of −1.99 eV and the stretched side −1.47, and neither counts as a result.", "A slope of under 1 eV in the volume is within the method's error, so even its sign is unsure."]}, "run_times": {"this_property": ["r²SCAN relaxation in a fixed cell, 5 runs (11 atoms, 256 k-points): from 7 s (1 step) to 13 s (5 steps) on 16 vCPUs, summing to 50 s.", "r²SCAN single point with band energies, 3 runs (11 atoms, 144 k-points, bands at 88 k-points): 16 to 18 s each on 4 vCPUs (AMD EPYC), summing to 51 s.", "Together these used 17 vCPU-minutes."]}}